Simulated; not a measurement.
{"formula": "V5Mn4Ru", "space_group": "P4/mmm", "property": "magnetic ground state among collinear orders", "method": {"name": "r²SCAN", "program": "dft", "known_error": "On metals of V to Ni other than oxides and halides in our tests, it told rightly whether a magnet has a net moment or is an antiferromagnet in 82 of 96, made strong magnets' net moments 14% too large on average, and gave moments to 13 of 22 that have no magnetic order. Its competing phases and elements may have used any of our builds. Put on one zero, their energies agreed within 0.13 meV per atom in nine of ten, but about one magnetic run in fifty ended in another state."}, "notes": ["The moments are spins alone, and a site's is that within a sphere whose radius is about 0.4 of its atom's shortest bond.", "A label such as V1 counts that element's sites, in the structure's order.", "Moments that are too large can reverse the polarisation's sign, as they do in iron.", "In our tests r²SCAN made most magnetic metals' net moments too large, a few by over half. A weak moment can be several times too large, and even a large one may not be real.", "r²SCAN's large moments on V made several metals' volumes over 5% too large in our tests."], "caution": "Some of these results are doubtful; see the notes after them.", "structure": {"cell": {"a": 2.983, "c": 14.943}, "sites": [["V", "1a", 0, 0, 0], ["V", "2g", 0, 0, 0.1994], ["V", "2g", 0, 0, 0.3979], ["Mn", "2h", 0.5, 0.5, 0.0994], ["Mn", "2h", 0.5, 0.5, 0.2978], ["Ru", "1d", 0.5, 0.5, 0.5]], "relaxed_in": "r²SCAN", "starting_structure": "a calculated one from the Open Quantum Materials Database"}, "values": {"magnetic_order": "ferrimagnetic", "kind_of_order_is_decided_in_this_method": true, "net_moment_μB_per_formula_unit": 0.39, "magnetisation_T": 0.034, "site_moments_μB": {"V1": -2.01, "V2": -1.98, "V3": -1.56, "Mn1": 2.68, "Mn2": 2.73, "Ru": 0.52}, "spin_polarisation_at_fermi_level_percent": -2, "list_of_orders": [{"order": "the ground state's order (spins opposed in all of the Mn2–V2 pairs at 2.57 Å, all of the Mn1–V1 pairs at 2.58 Å and none of the V3–V3 pairs at 3.05 Å)", "energy_meV_per_magnetic_atom": 0}, {"order": "spins opposed in all of the Mn2–V2 pairs at 2.57 Å, all of the Mn1–V1 pairs at 2.58 Å and all of the V3–V3 pairs at 3.05 Å", "energy_meV_per_magnetic_atom": 25}, {"order": "spins opposed in all of the Mn2–V2 pairs at 2.57 Å and all of the V3–V3 pairs at 3.05 Å (1.3 to 1.8 μB on only 4/5 of the V)", "energy_meV_per_magnetic_atom": 104}]}, "ground_state": {"method": "r²SCAN", "program": "dft", "energy_above_hull_meV_per_atom": 9}, "notes_on_the_results": {"notes": ["By their coarse meshes of k-points, the list's energies can be several meV off.", "The polarisation is averaged over about 0.1 eV, and is negative since it favours the minority spin.", "Spins are opposed in all of the Mn2–V2 pairs at 2.57 Å and in all of the Mn1–V1 pairs at 2.58 Å.", "This is the lowest state found from 85 collinear starts. The list's distances and energies, per V or Mn atom, are from rougher runs with fewer k-points, on the structure relaxed from parallel spins. Some spins of a parallel start turned over by themselves, so there is no relaxed parallel state to compare with. The list leaves out further states, from +157 up."]}}